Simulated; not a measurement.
{"formula": "ScPSe2S2", "space_group": "P-1", "property": "one free layer's structure and bands, and the energy to peel it off the crystal", "method": {"name": "r²SCAN+rVV10, with HSE06 for the gap that is marked so", "program": "dft", "known_error": "In our tests its exfoliation energies lay within the wide scatter of measurements for three crystals and 35% under the one measurement for a fourth, the gaps of 11 monolayers were on average a fifth narrower than tunnelling spectra give on a substrate (which itself narrows them), and the ionisation energies of three dichalcogenides were within 0.15 eV of the usual values on a substrate, so that with the narrow gaps their affinities came out 0.4 to 0.6 eV too large, while wide-gap BN's ionisation energy was 1.5 eV too small. Those tests were all without HSE06."}, "notes": ["Here k is in the reciprocal vectors of the layer's cell.", "The layer's values leave out spin–orbit coupling.", "The shortest contact between the crystal's layers is Se–Se.", "The layer was relaxed with about 14 Å of vacuum between its images, keeping its symmetry, and wasn't tested for distortions or unstable vibrations. Its cell is converged to about 0.3% by its stress, with any steps made between relaxations in fixed cells.", "The space group and the ground state are the bulk crystal's, as are the sizes of the errors in the later notes, though their warnings about the method hold for the layer too.", "The remaining notes are on the crystal's structure and ground state.", "The gap in r²SCAN+rVV10 is typically 20 to 30% too narrow, by our tests."], "caution": "Some of these results are doubtful; see the notes after them.", "values": {"exfoliation_energy_meV_per_Å2": 14.4, "exfoliation_energy_meV_per_atom": 51, "layer_band_gap_eV": 1.78, "layer_gap_is_direct": null, "layer_least_direct_gap_eV": 1.81, "layer_least_direct_gap_at": "Γ", "layer_band_gap_hse06_eV": 2.43, "layer_ionisation_energy_eV": 6.44, "layer_electron_affinity_eV": 4.66, "layer_magnetic_order": "none", "layer_thickness_between_outermost_nuclei_Å": 4.89, "layer_strain_when_freed_percent": {"least": -0.5, "greatest": 0.5}, "layer_spacing_in_the_crystal_Å": 6.81, "shortest_contact_between_layers_Å": 3.58}, "structure": {"free_layer": {"layer_group_in_its_standard_setting": "p-1", "cell": {"a": 6.38, "b": 6.733, "gamma": 99.94}, "columns": ["element", "x", "y", "height_Å"], "atoms": [["Sc", 0.2092, 0.8049, -0.437], ["Sc", 0.7908, 0.1951, 0.437], ["P", 0.6811, 0.756, -1.305], ["P", 0.3189, 0.244, 1.305], ["Se", 0.9285, 0.0182, -1.838], ["Se", 0.8788, 0.5187, -1.488], ["Se", 0.1212, 0.4813, 1.488], ["Se", 0.0715, 0.9818, 1.838], ["S", 0.4179, 0.7139, -2.446], ["S", 0.4089, 0.2016, -0.635], ["S", 0.5911, 0.7984, 0.635], ["S", 0.5821, 0.2861, 2.446]], "relaxed_in": "r²SCAN+rVV10"}, "bulk_crystal": {"cell": {"a": 6.4, "b": 6.719, "c": 6.862, "alpha": 83.04, "beta": 89.08, "gamma": 79.59}, "sites": [["Sc", "2i", 0.2113, 0.187, 0.0672], ["P", "2i", 0.317, 0.7793, 0.81], ["Se", "2i", 0.0702, 0.0563, 0.736], ["Se", "2i", 0.1186, 0.5475, 0.7796], ["S", "2i", 0.4111, 0.7853, 0.0946], ["S", "2i", 0.422, 0.2499, 0.3587]], "relaxed_in": "r²SCAN+rVV10", "starting_structure": "a calculated one from the Open Quantum Materials Database"}}, "ground_state": {"method": "r²SCAN+rVV10", "program": "dft", "energy_above_hull_meV_per_atom": 10, "magnetic_order": "none"}, "notes_on_the_results": {"notes": ["The layer's gap comes out indirect, with its valence top at k = (0.5, 0) and its conduction bottom at Γ, but by under 0.1 eV, too little for the method to settle.", "In HSE06, by the DFT code, at the same positions and without spin–orbit coupling, the layer's gap is 2.43 eV, direct or nearly so. The crystal's gap in HSE06 is 2.25 eV.", "The remaining notes are on the crystal's structure and ground state.", "Another structure of this formula, one from OQMD in space group P-1 too but with its atoms arranged differently, lies 6 meV per atom below the crystal."]}, "run_times": {"this_property": ["r²SCAN+rVV10 single point, 7 runs (12 atoms, 4×4×4 k-mesh): 7 to 10 s each on 16 vCPUs (AMD EPYC), summing to 57 s.", "r²SCAN+rVV10 single point, 2 runs (12 atoms, 16 k-points, cell with vacuum): 16 s each on 4 vCPUs (AMD EPYC).", "r²SCAN+rVV10 relaxation in a fixed cell, 5 runs (12 atoms, 16 k-points, cell with vacuum): from 12 s to 16 s (both of those: 6 steps) on 16 vCPUs (AMD EPYC), summing to 67 s.", "r²SCAN+rVV10 single point with band energies, 2 runs (12 atoms, 16 k-points, cell with vacuum): 11 s (bands at 24 k-points) and 18 s (bands at 54 k-points) on 16 vCPUs (AMD EPYC).", "HSE06 single point with band energies (12 atoms, 12 k-points, bands at 1 k-point, cell with vacuum): 23 s on 32 vCPUs (AMD EPYC).", "HSE06 single point with band energies (12 atoms, 36 k-points, bands at 1 k-point): 20 s on 16 vCPUs (AMD EPYC).", "Together these used 61 vCPU-minutes."]}}